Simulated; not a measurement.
{"formula": "CdSb", "space_group": "Pbca", "property": "the elastic constants, and the bulk, shear and Young's moduli", "method": {"name": "small strains, starting from the crystal as relaxed in vdW-DF3-opt2", "program": "VASP 6.6.1", "run_in": "vdW-DF3-opt2", "as_run": ["VASP strained the relaxed crystal, in vdW-DF3-opt2."], "in_general": "The cell is strained slightly along each independent direction, its atoms are relaxed, and the elastic constants are read from the stresses, in the ground state's own method and magnetic order. The moduli are Hill's means for a dense polycrystal at 0 K. They say how a perfect crystal gives at first, and nothing of when it yields or breaks. Our DFT code, VASP or ABINIT gives the forces and stresses, and our own scripts fit the constants to them. Outside our DFT code they also relax the atoms, and they correct VASP's stress for its cutoff."}, "notes": ["VASP strained the relaxed crystal, in vdW-DF3-opt2."], "structure": {"cell": {"a": 6.54, "b": 8.324, "c": 8.605}, "sites": [["Cd", "8c", 0.0474, 0.1215, 0.1329], ["Sb", "8c", 0.1399, 0.5742, 0.8955]], "relaxed_in": "vdW-DF3-opt2", "starting_structure": "a measured one from the Crystallography Open Database"}, "values": {"bulk_modulus_in_GPa": 43, "shear_modulus_in_GPa": 18, "Young's_modulus_in_GPa": 47}, "notes_on_the_results": {"notes": ["Elastic constants in GPa (atoms relaxed under strains of about 1%, x along a and y in the plane of a and b): C₁₁ = 61.9, C₁₂ = 33.3, C₁₃ = 28.4, C₂₂ = 74.6, C₂₃ = 31.3, C₃₃ = 68.3, C₄₄ = 12.0, C₅₅ = 24.0, C₆₆ = 19.3.", "A polycrystal, by Hill's mean: bulk modulus 43.2 GPa, shear modulus 18.0 GPa, Young's modulus 47.4 GPa, Poisson's ratio 0.32."]}, "run_times": {"this_calculation": ["The learned potential PET-OMat, finite-difference Hessian to precondition DFT's relaxation, 7 runs (16 atoms): 9 to 10 s each on 4 vCPUs (AMD EPYC), summing to 65 s.", "VASP, vdW-DF3-opt2 relaxation in a fixed cell for the elastic constants, 7 runs (16 atoms, 441 k-points): from 15 min (2 steps) to 38 min (3 steps) on 32 vCPUs, summing to 3.5 h.", "VASP, vdW-DF3-opt2 single point for the elastic constants (16 atoms, 441 k-points): 9.2 min on 32 vCPUs (AMD EPYC).", "Together these used 118 vCPU-hours."]}}